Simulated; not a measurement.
{"formula": "MnInCl6", "space_group": "C2", "property": "electric field gradients and quadrupole couplings", "method": {"name": "r²SCAN+U+rVV10 (U = 1.7 eV on Mn)", "program": "dft", "known_error": "In our tests on 74 crystals, none a known magnet or with a U, 83 quadrupole couplings lay typically 10% from the measured ones, but small ones can be far off, and in four salts with nearly degenerate d orbitals Fe's Mössbauer splittings were mostly 1.6 to 3 times too large."}, "notes": ["The gradients are for atoms at rest. Vzz is the tensor's principal value of largest size. A coupling is the size of eQVzz/h, for the isotope's tabulated quadrupole moment Q (Stone, IAEA, INDC(NDS)-0833, 2021). A site's number counts its element's sites in the structure's order.", "Spin–orbit coupling is left out, which can move the gradients at and beside In. In our tests it moved some heavy elements' by next to nothing, and Bi's in Bi₂Se₃ by over half.", "The gradients are those of the magnetic state, whose order, uneven filling of the orbitals or slight distortion can give a site a gradient or an asymmetry that the structure's symmetry forbids. Where it makes a site's atoms differ, the largest is given. An NQR line leaves out the hyperfine field of that order, which would split it.", "The remaining notes are on the crystal's structure and ground state.", "In our tests on five chlorides and bromides, the gap in r²SCAN with a U was up to 1.5 eV too narrow.", "r²SCAN+U+rVV10 can choose the wrong magnetic order, or give one to a crystal that really has none."], "caution": "Some of these results are doubtful; see the notes after them.", "values": {"sites": {"Mn": {"Vzz_1e21_V_per_m2": 5.21, "asymmetry": 0.01, "isotope": "55Mn", "quadrupole_coupling_size_MHz": 41.6, "highest_NQR_line_MHz": 12.5}, "In": {"Vzz_1e21_V_per_m2": -3.94, "asymmetry": 0.46, "isotope": "115In", "quadrupole_coupling_size_MHz": 73.6, "highest_NQR_line_MHz": 12.1}, "Cl1": {"Vzz_1e21_V_per_m2": -12.3, "asymmetry": 0.52, "Vzz_axis": "at 90° to its shortest bond (to Mn)", "isotope": "35Cl", "quadrupole_coupling_size_MHz": 24.4, "highest_NQR_line_MHz": 12.7}, "Cl2": {"Vzz_1e21_V_per_m2": -14.6, "asymmetry": 0.97, "Vzz_axis": "at 90° to its shortest bond (to Mn)", "isotope": "35Cl", "quadrupole_coupling_size_MHz": 28.8, "highest_NQR_line_MHz": 16.5}, "Cl3": {"Vzz_1e21_V_per_m2": -11.9, "asymmetry": 0.48, "Vzz_axis": "at 89° to its shortest bond (to Mn)", "isotope": "35Cl", "quadrupole_coupling_size_MHz": 23.6, "highest_NQR_line_MHz": 12.2}}}, "structure": {"cell": {"a": 6.132, "b": 11.066, "c": 6.087, "beta": 106.92}, "sites": [["Mn", "2a", 0, 0, 0], ["In", "2a", 0, 0.6759, 0], ["Cl", "4c", 0.2267, 0.8387, 0.2452], ["Cl", "4c", 0.2367, 0.0053, 0.7712], ["Cl", "4c", 0.2441, 0.152, 0.2476]], "relaxed_in": "r²SCAN+U+rVV10 (U = 1.7 eV on Mn)", "starting_structure": "a calculated one from the Open Quantum Materials Database"}, "ground_state": {"method": "r²SCAN+U+rVV10", "program": "dft", "energy_above_hull_meV_per_atom": 17, "magnetic_order": "ferromagnetic", "kind_of_order_is_decided_in_this_method": false}, "notes_on_the_results": {"notes": ["By Löwdin's projections, Cl1's p orbital along the axis of Vzz holds 1.94 electrons, and the two across it 1.75 each on average; Cl2's p orbital along the axis of Vzz holds 1.94 electrons, and the two across it 1.71 each on average; Cl3's p orbital along the axis of Vzz holds 1.94 electrons, and the two across it 1.75 each on average. These counts move charge from anions to cations, so they compare only between sites with like neighbours, and to about 0.03 electron. In our tests such counts followed large changes of a gradient, but not always those of about 10%.", "Where the asymmetry is near 1, Vzz's sign and axis say little.", "The remaining notes are on the crystal's structure and ground state.", "The magnetic order is undecided, since the lowest states are too close to rank with confidence.", "The gap depends on the order: in r²SCAN+U+rVV10 and on the same k-points, another state, with opposed spins and no net moment, has a gap that is 0.13 eV wider.", "The electrons with a U may settle in several states, and this is the lowest that a search found in this cell."]}, "run_times": {"this_property": ["r²SCAN+U+rVV10 single point with electric field gradients (8 atoms, 192 k-points, spin-polarised): 35 s on 16 vCPUs (Intel Xeon).", "r²SCAN+U+rVV10 single point (8 atoms, 192 k-points, spin-polarised): 14 s on 16 vCPUs (AMD EPYC).", "Together these used 13 vCPU-minutes."]}}